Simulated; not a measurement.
{"material": "MoNi₄ on GaAs(110)", "family": "metallic compounds on III–V and II–VI semiconductors", "design": {"semiconductor": "GaAs", "face": "(110)", "contact": "MoNi4"}, "name": "MoNi₄ on GaAs(110)", "semiconductor": "GaAs", "semiconductor_face": "(110)", "contact": "MoNi4", "contact_structure": "relaxed from COD 1523776", "contact_space_group": "I4/m", "spin": "none, so any magnetic order is left out", "terminating_element": null, "segregated_element": null, "method": "Periodic cells of alternating semiconductor and contact, each with two interfaces and its own orientation of the contact, which takes the strain. The learned potential PET-MAD chose each cell's endings and arrangement. Our DFT code then relaxed all but the semiconductor's middle in r²SCAN (PAW, 480 eV). A barrier joins r²SCAN's Fermi level to the bulk's HSE06 band edges through the electrostatic potential in that middle, with spin–orbit coupling in the valence edge. It and the interface energy are means of the cell's two interfaces. The interface energy is against the bulk semiconductor and the strained contact, whose strain energy is the learned potential's, at the chemical potentials given, which are in the middle of any range that is left free, and against the pure element for any added atoms. That with no reservoir has each cell at the potentials that favour it least, of those that the two crystals allow. A relaxation has settled once its forces are under 0.12 eV/Å and the next step promises under 0.03 eV, or once they are under 0.35 eV/Å and two steps have gained under 0.03 eV.", "check_against_measurements": {"summary": "This method failed its comparison with measurements on such contacts. Against 47 published barriers of cleanly laid contacts on III–V crystals, nearly all pure metals and two on an antimony-covered face, it was 0.30 eV off (root mean square), and 0.19 eV too low on average. The difference between two contacts on one crystal was 0.22 eV off, which is worse than the 0.17 eV of predicting none, though the difference between two semiconductors under one metal did beat that. These compounds, the ordered alloys and interface energies are unchecked. So these values are this method's, and aren't known to be a real contact's.", "properties": {}}, "notes": ["arsenic's chemical potential is against its layers as r²SCAN relaxed them, which lie much further apart than in grey arsenic", "every interface is clean and at 0 K; the search lets the outer 3 to 4 Å of each crystal mix, which for a reactive metal can take up most or all of the contact, as that may be only 11 Å thick", "the search is short and can miss the lowest arrangement, and the barriers have no image lowering or band bending", "the k-mesh is shifted to leave out the zone's centre, so states at a band's very edge aren't sampled; a negative barrier means that the Fermi level lies in the band, and its size is rough", "VASP supplied the band edges' small steps from the k-mesh to the true extrema, and the spin–orbit shift"], "caution": "Some of these results are doubtful; see the notes after them.", "electron_barrier_eV": 0.61, "hole_barrier_eV": 0.62, "hse06_band_gap_eV": 1.23, "interface_energy_J_per_m2": 0.92, "interface_energy_with_no_reservoir_J_per_m2": 0.99, "values_are": "means over the cells", "cells_without_a_result": 0, "barrier_standard_error_eV": 0.1, "barrier_standard_error_is": "from the 0.14 eV by which such a contact's cells usually scatter", "chemical_potentials_against_the_elements_eV": {"Ga": -0.45, "As": -0.45, "Mo": -0.09, "Ni": -0.02}, "cells": [{"contact_face": "(110)", "contact_strains_percent": [1.7, -1.1], "area_angstrom2": 113.7, "formula": "As65Ga64Mo24Ni120", "electron_barrier_eV": 0.59, "hole_barrier_eV": 0.64, "interface_energy_J_per_m2": 0.81, "rough_electron_barriers_at_the_semiconductors_upper_and_lower_faces_from_the_field_in_its_middle_eV": [0.65, 0.52], "k_mesh": [4, 2, 1], "largest_force_eV_per_angstrom": 0.05, "relaxation_settled": true, "thickest_mixed_layer_angstrom": 1.0, "contact_atoms": 144, "contact_atoms_over_3.6_angstrom_from_the_semiconductors": 80, "structure_from_the_learned_potential": {"lattice_angstrom": [[-8.019, 5.671, 0.0], [-4.01, -11.341, 0.0], [-3.406, -1.257, 39.508]], "species": ["Ni", "Ni", "Ni", "Ni", "Ni", "Ni", "Ni", "Ni", "Mo", "Mo", "Mo", "Mo", "Mo", "Mo", "Mo", "Mo", "Ni", "Ni", "Ni", "Ni", "Ni", "Ni", "Ni", "Ni", "Ni", "Ni", "Ni", "Ni", "Ni", "Ni", "Ni", "Ni", "Ni", "Ni", "Ni", "Ni", "Ni", "Ni", "Ni", "Ni", "Ga", "As", "As", "Ga", "Ga", "As", "Ga", "Ga", "As", "As", "Ni", "As", "As", "As", "Ga", "Ga", "As", "As", "Ga", "Ga", "Ga", "Ga", "Ga", "Ga", "Ga", "Ga", "As", "As", "As", "As", "As", "Ga", "As", "Ga", "As", "Ga", "As", "Ga", "As", "Ga", "As", "Ga", "As", "Ga", "As", "Ga", "As", "Ga", "As", "Ga", "As", "Ga", "As", "Ga", "As", "Ga", "As", "Ga", "As", "Ga", "As", "Ga", "As", "Ga", "As", "Ga", "As", "Ga", "As", "Ga", "As", "Ga", "As", "Ga", "As", "Ga", "As", "Ga", "As", "Ga", "As", "Ga", "As", "Ga", "As", "Ga", "As", "Ga", "As", "Ga", "As", "Ga", "As", "Ga", "As", "Ga", "As", "Ga", "As", "Ga", "As", "As", "As", "As", "As", "As", "Ga", "Ga", "Ga", "Ga", "Ga", "Ga", "Ga", "As", "Ga", "Ga", "As", "Ga", "As", "As", "As", "As", "As", "As", "As", "Ga", "Ga", "As", "Ga", "Ni", "Ni", "Ni", "Ni", "Ni", "Ni", "Ni", "Ni", "Ga", "Ni", "Ni", "Ni", "Ni", "Ni", "Ni", "Ni", "Ni", "Ni", "Ni", "Ni", "Ni", "Ni", "Ni", "Ni", "Ni", "Ni", "Ni", "Ni", "Ni", "Ni", "Ni", "Ni", "Mo", "Mo", "Mo", "Mo", "Mo", "Mo", "Mo", "Mo", "Ni", "Ni", "Ni", "Ni", "Ni", "Ni", "Ni", "Ni", "Ni", "Ni", "Ni", "Ni", "Ni", "Ni", "Ni", "Ni", "Ni", "Ni", "Ni", "Ni", "Ni", "Ni", "Ni", "Ni", "Ni", "Ni", "Ni", "Ni", "Ni", "Ni", "Ni", "Ni", "Mo", "Mo", "Mo", "Mo", "Mo", "Mo", "Mo", "Mo", "Ni", "Ni", "Ni", "Ni", "Ni", "Ni", "Ni", "Ni", "Ni", "Ni", "Ni", "Ni", "Ni", "Ni", "Ni", "Ni", "Ni", "Ni", "Ni", "Ni", "Ni", "Ni", "Ni", "Ni"], "cartesian_positions_angstrom": [[-5.191, -0.069, -16.46], [-6.16, 4.178, -16.447], [-7.694, -3.622, -16.432], [-1.688, -0.781, -16.437], [-6.666, -7.862, -16.432], [-3.18, -8.584, -16.418], [-8.701, 0.636, -16.414], [-4.193, -4.33, -16.385], [-8.238, 2.97, -15.685], [-3.756, -1.988, -15.681], [-7.26, -1.273, -15.665], [-4.721, 2.246, -15.67], [-5.242, -9.785, -15.652], [-9.739, -4.836, -15.648], [-2.729, -6.246, -15.639], [-6.221, -5.538, -15.618], [-6.774, 1.09, -14.906], [-7.799, 5.267, -14.879], [-2.29, -3.895, -14.872], [-9.299, -2.49, -14.856], [-5.825, -3.174, -14.842], [-3.298, 0.35, -14.851], [-8.25, -6.743, -14.824], [-4.754, -7.449, -14.808], [-6.837, -8.666, -14.058], [-11.37, -3.767, -14.054], [-7.831, -4.427, -14.036], [-5.372, -0.8, -14.054], [-6.268, 3.362, -14.047], [-1.866, -1.633, -14.004], [-8.873, -0.066, -13.948], [-4.288, -5.086, -13.883], [-8.285, 2.268, -13.299], [-4.02, -2.678, -13.288], [-1.445, 0.613, -13.282], [-9.892, -5.732, -13.276], [-7.393, -2.082, -13.247], [-2.803, -7.157, -13.212], [-6.411, -6.349, -13.139], [-4.82, 1.533, -13.152], [-6.865, 0.422, -12.632], [-7.94, 4.493, -12.596], [-3.528, -0.519, -12.567], [-9.44, -3.515, -12.509], [-2.352, -4.076, -12.491], [-8.386, -7.458, -12.503], [-5.992, -3.866, -12.479], [-5.102, -8.582, -12.448], [-4.442, -6.315, -11.91], [-8.924, -1.146, -11.832], [-11.561, -4.665, -11.75], [-6.031, 1.424, -10.299], [-1.89, 1.609, -10.133], [-9.9, -4.333, -10.074], [-7.969, -5.88, -10.193], [-3.916, 0.15, -10.128], [-2.044, -4.123, -9.998], [-6.124, -4.194, -9.99], [-8.092, 0.11, -9.802], [-8.067, 5.726, -9.729], [-4.065, -5.436, -9.674], [-5.974, 2.741, -8.104], [-10.013, -2.87, -8.041], [-5.997, -8.513, -8.002], [-6.02, -2.773, -8.001], [-2.073, -2.756, -7.97], [-4.022, -1.327, -8.1], [-8.012, -7.14, -8.071], [-3.994, -7.126, -7.968], [-8.042, -1.434, -7.96], [-7.996, 4.16, -7.963], [-4.01, 0.0, -6.015], [-6.015, -4.253, -6.015], [-8.019, -5.671, -6.015], [-6.015, 1.418, -6.015], [-4.01, -11.341, -6.015], [-2.005, -4.253, -6.015], [-4.01, -5.671, -6.015], [-2.005, 1.418, -6.015], [-8.019, 0.0, -6.015], [-10.024, -4.253, -6.015], [-6.015, -8.506, -4.01], [-4.01, -1.418, -4.01], [-6.015, -2.835, -4.01], [-8.019, -7.088, -4.01], [-10.024, -2.835, -4.01], [-8.019, 4.253, -4.01], [-2.005, -2.835, -4.01], [-4.01, -7.088, -4.01], [-6.015, 2.835, -4.01], [-8.019, -1.418, -4.01], [-4.01, -5.671, -2.005], [-2.005, 1.418, -2.005], [-4.01, 0.0, -2.005], [-6.015, -4.253, -2.005], [-8.019, 0.0, -2.005], [-10.024, -4.253, -2.005], [0.0, 0.0, -2.005], [-2.005, -4.253, -2.005], [-8.019, -5.671, -2.005], [-6.015, 1.418, -2.005], [-2.005, -2.835, 0.0], [-4.01, -7.088, 0.0], [-6.015, -8.506, 0.0], [-4.01, -1.418, 0.0], [-6.015, 2.835, 0.0], [-8.019, -1.418, 0.0], [-10.024, -2.835, 0.0], [-8.019, 4.253, 0.0], [-6.015, -2.835, 0.0], [-8.019, -7.088, 0.0], [0.0, 0.0, 2.005], [-2.005, -4.253, 2.005], [-4.01, -5.671, 2.005], [-6.015, -9.924, 2.005], [-8.019, -5.671, 2.005], [-6.015, 1.418, 2.005], [-8.019, 0.0, 2.005], [-10.024, -4.253, 2.005], [-4.01, 0.0, 2.005], [-6.015, -4.253, 2.005], [-10.024, -2.835, 4.01], [-8.019, 4.253, 4.01], [-2.005, -2.835, 4.01], [-4.01, -7.088, 4.01], [-6.015, -2.835, 4.01], [-8.019, -7.088, 4.01], [-6.015, 2.835, 4.01], [-8.019, -1.418, 4.01], [-6.015, -8.506, 4.01], [-4.01, -1.418, 4.01], [-8.019, 0.0, 6.015], [-10.024, -4.253, 6.015], [0.0, 0.0, 6.015], [-2.005, -4.253, 6.015], [-4.01, 0.0, 6.015], [-6.015, -4.253, 6.015], [-8.019, -5.671, 6.015], [-6.015, 1.418, 6.015], [-4.01, -5.671, 6.015], [-2.005, 1.418, 6.015], [-4.016, -7.125, 8.025], [-8.043, 4.254, 8.011], [-4.037, -1.415, 8.005], [-8.003, -7.092, 8.022], [-7.985, -1.41, 8.072], [-6.018, 2.892, 7.976], [-2.027, -2.786, 7.954], [-6.031, -2.83, 7.987], [-10.01, -2.808, 8.028], [-6.001, -8.527, 8.054], [-3.97, 0.168, 9.837], [-0.046, 0.114, 9.9], [-1.989, -4.408, 9.746], [-8.07, -5.638, 9.995], [-3.997, -5.786, 10.093], [-5.994, -4.346, 9.921], [-8.008, -0.089, 10.169], [-10.067, -4.218, 10.06], [-5.941, 1.628, 10.105], [-2.018, 1.532, 10.165], [-3.205, -1.12, 11.903], [-7.352, 4.536, 11.997], [-4.28, -7.724, 12.067], [-7.869, -7.137, 12.053], [-5.382, -3.579, 12.127], [-1.854, -4.254, 12.122], [-8.826, -2.856, 12.205], [-6.432, 0.521, 12.25], [-5.801, 2.841, 12.363], [-6.289, -8.924, 12.364], [-10.905, -4.057, 12.426], [-8.442, -0.603, 12.592], [-7.489, -4.809, 12.675], [-3.904, -5.534, 12.692], [-1.34, -1.952, 12.795], [-5.117, -1.327, 12.913], [-1.072, 0.505, 13.386], [-9.549, -6.047, 13.401], [-5.984, -6.67, 13.469], [-4.369, 1.046, 13.437], [-3.473, -3.132, 13.493], [-10.465, -1.738, 13.516], [-7.97, 1.827, 13.536], [-7.021, -2.493, 13.612], [-4.515, -8.622, 14.242], [-8.026, -7.976, 14.238], [-3.017, -0.84, 14.304], [-2.021, -5.124, 14.321], [-7.523, 4.091, 14.321], [-9.092, -3.743, 14.336], [-5.531, -4.422, 14.335], [-6.589, -0.186, 14.436], [-11.132, -4.89, 15.02], [-6.042, 2.194, 15.015], [-7.61, -5.604, 15.051], [-2.557, 1.512, 15.05], [-4.077, -6.303, 15.088], [-8.617, -1.349, 15.11], [-1.576, -2.766, 15.112], [-5.093, -2.076, 15.174], [-4.62, 0.293, 15.856], [-9.631, -6.808, 15.858], [-6.138, -7.508, 15.863], [-3.627, -3.984, 15.903], [-10.657, -2.567, 15.899], [-7.153, -3.285, 15.93], [-8.157, 0.995, 15.91], [-1.121, -0.45, 15.949], [-5.695, -5.19, 16.702], [-9.211, -4.488, 16.703], [-4.18, 2.62, 16.655], [-4.689, -9.431, 16.661], [-7.669, 3.316, 16.675], [-6.696, -0.941, 16.738], [-3.186, -1.636, 16.694], [-10.202, -0.226, 16.702], [-5.234, -2.845, 17.523], [-8.75, -2.128, 17.511], [-7.74, -6.373, 17.483], [-4.238, -7.084, 17.492], [-11.24, -5.665, 17.483], [-6.222, 1.428, 17.475], [-2.731, 0.724, 17.483], [-1.723, -3.534, 17.505], [-7.299, -4.058, 18.298], [-10.809, -3.342, 18.276], [-5.779, 3.757, 18.258], [-6.291, -8.295, 18.256], [-1.27, -1.212, 18.279], [-8.293, 0.205, 18.28], [-4.78, -0.5, 18.264], [-3.782, -4.761, 18.282], [-6.837, -1.696, 19.081], [-10.351, -0.983, 19.077], [-9.344, -5.237, 19.084], [-5.838, -5.945, 19.079], [-4.834, -10.197, 19.063], [-7.824, 2.562, 19.063], [-4.327, 1.859, 19.059], [-3.326, -2.398, 19.074], [-8.902, -2.9, 19.883], [-4.392, -7.862, 19.873], [-7.379, 4.896, 19.88], [-7.889, -7.152, 19.876], [-2.881, -0.063, 19.873], [-1.872, -4.313, 19.872], [-6.378, 0.644, 19.862], [-5.386, -3.614, 19.885], [-7.449, -4.822, 20.709], [-10.958, -4.111, 20.69], [-5.928, 2.98, 20.684], [-6.442, -9.071, 20.686], [-1.417, -1.981, 20.687], [-8.441, -0.563, 20.68], [-4.932, -1.274, 20.684], [-3.937, -5.528, 20.696], [-6.99, -2.462, 21.479], [-10.504, -1.752, 21.484], [-9.489, -6.015, 21.505], [-5.99, -6.716, 21.498], [-0.972, 0.37, 21.487], [-7.973, 1.792, 21.479], [-4.475, 1.083, 21.483], [-3.476, -3.165, 21.479], [-9.06, -3.68, 22.265], [-4.544, -8.638, 22.264], [-7.524, 4.117, 22.276], [-8.032, -7.929, 22.278], [-3.027, -0.845, 22.264], [-2.021, -5.09, 22.237], [-6.53, -0.136, 22.252], [-5.544, -4.385, 22.264]]}, "structure_relaxed_in_r2scan": {"lattice_angstrom": [[-8.019, 5.671, 0.0], [-4.01, -11.341, 0.0], [-3.426, -1.269, 39.514]], "species": ["Ni", "Ni", "Ni", "Ni", "Ni", "Ni", "Ni", "Ni", "Mo", "Mo", "Mo", "Mo", "Mo", "Mo", "Mo", "Mo", "Ni", "Ni", "Ni", "Ni", "Ni", "Ni", "Ni", "Ni", "Ni", "Ni", "Ni", "Ni", "Ni", "Ni", "Ni", "Ni", "Ni", "Ni", "Ni", "Ni", "Ni", "Ni", "Ni", "Ni", "Ga", "As", "As", "Ga", "Ga", "As", "Ga", "Ga", "As", "As", "Ni", "As", "As", "As", "Ga", "Ga", "As", "As", "Ga", "Ga", "Ga", "Ga", "Ga", "Ga", "Ga", "Ga", "As", "As", "As", "As", "As", "Ga", "As", "Ga", "As", "Ga", "As", "Ga", "As", "Ga", "As", "Ga", "As", "Ga", "As", "Ga", "As", "Ga", "As", "Ga", "As", "Ga", "As", "Ga", "As", "Ga", "As", "Ga", "As", "Ga", "As", "Ga", "As", "Ga", "As", "Ga", "As", "Ga", "As", "Ga", "As", "Ga", "As", "Ga", "As", "Ga", "As", "Ga", "As", "Ga", "As", "Ga", "As", "Ga", "As", "Ga", "As", "Ga", "As", "Ga", "As", "Ga", "As", "Ga", "As", "Ga", "As", "Ga", "As", "Ga", "As", "As", "As", "As", "As", "As", "Ga", "Ga", "Ga", "Ga", "Ga", "Ga", "Ga", "As", "Ga", "Ga", "As", "Ga", "As", "As", "As", "As", "As", "As", "As", "Ga", "Ga", "As", "Ga", "Ni", "Ni", "Ni", "Ni", "Ni", "Ni", "Ni", "Ni", "Ga", "Ni", "Ni", "Ni", "Ni", "Ni", "Ni", "Ni", "Ni", "Ni", "Ni", "Ni", "Ni", "Ni", "Ni", "Ni", "Ni", "Ni", "Ni", "Ni", "Ni", "Ni", "Ni", "Ni", "Mo", "Mo", "Mo", "Mo", "Mo", "Mo", "Mo", "Mo", "Ni", "Ni", "Ni", "Ni", "Ni", "Ni", "Ni", "Ni", "Ni", "Ni", "Ni", "Ni", "Ni", "Ni", "Ni", "Ni", "Ni", "Ni", "Ni", "Ni", "Ni", "Ni", "Ni", "Ni", "Ni", "Ni", "Ni", "Ni", "Ni", "Ni", "Ni", "Ni", "Mo", "Mo", "Mo", "Mo", "Mo", "Mo", "Mo", "Mo", "Ni", "Ni", "Ni", "Ni", "Ni", "Ni", "Ni", "Ni", "Ni", "Ni", "Ni", "Ni", "Ni", "Ni", "Ni", "Ni", "Ni", "Ni", "Ni", "Ni", "Ni", "Ni", "Ni", "Ni"], "cartesian_positions_angstrom": [[-5.175, -0.071, -16.473], [-6.144, 4.183, -16.45], [-7.677, -3.621, -16.423], [-1.678, -0.784, -16.432], [-6.65, -7.857, -16.431], [-3.163, -8.589, -16.413], [-8.682, 0.632, -16.414], [-4.183, -4.335, -16.378], [-8.226, 2.974, -15.685], [-3.742, -1.997, -15.68], [-7.244, -1.263, -15.67], [-4.704, 2.252, -15.68], [-5.23, -9.776, -15.66], [-9.728, -4.833, -15.656], [-2.711, -6.238, -15.65], [-6.208, -5.529, -15.626], [-6.756, 1.102, -14.921], [-7.788, 5.283, -14.881], [-2.273, -3.898, -14.868], [-9.288, -2.487, -14.854], [-5.82, -3.168, -14.836], [-3.287, 0.366, -14.864], [-8.232, -6.728, -14.828], [-4.738, -7.434, -14.82], [-6.828, -8.658, -14.057], [-11.371, -3.758, -14.052], [-7.833, -4.432, -14.027], [-5.364, -0.788, -14.085], [-6.241, 3.364, -14.076], [-1.865, -1.65, -14.003], [-8.853, -0.083, -13.966], [-4.272, -5.079, -13.882], [-8.244, 2.272, -13.296], [-4.042, -2.629, -13.268], [-1.436, 0.604, -13.294], [-9.896, -5.731, -13.287], [-7.38, -2.079, -13.261], [-2.788, -7.138, -13.225], [-6.392, -6.34, -13.176], [-4.812, 1.554, -13.157], [-6.85, 0.407, -12.647], [-7.934, 4.508, -12.603], [-3.518, -0.45, -12.575], [-9.439, -3.5, -12.504], [-2.327, -3.953, -12.474], [-8.377, -7.383, -12.475], [-5.998, -3.867, -12.47], [-5.122, -8.603, -12.406], [-4.441, -6.332, -11.934], [-8.9, -1.136, -11.84], [-11.538, -4.66, -11.769], [-6.055, 1.434, -10.267], [-1.912, 1.598, -10.092], [-9.91, -4.341, -10.064], [-8.006, -5.918, -10.163], [-3.947, 0.161, -10.125], [-2.069, -4.132, -9.974], [-6.151, -4.229, -9.991], [-8.107, 0.118, -9.799], [-8.073, 5.713, -9.75], [-4.082, -5.451, -9.686], [-5.989, 2.738, -8.098], [-10.022, -2.876, -8.054], [-6.001, -8.51, -7.996], [-6.033, -2.787, -8.015], [-2.085, -2.749, -7.97], [-4.041, -1.33, -8.095], [-8.022, -7.15, -8.032], [-4.0, -7.126, -7.963], [-8.053, -1.438, -7.958], [-8.004, 4.164, -7.957], [-4.01, 0.0, -6.015], [-6.015, -4.253, -6.015], [-8.019, -5.671, -6.015], [-6.015, 1.418, -6.015], [-4.01, -11.341, -6.015], [-2.005, -4.253, -6.015], [-4.01, -5.671, -6.015], [-2.005, 1.418, -6.015], [-8.019, 0.0, -6.015], [-10.024, -4.253, -6.015], [-6.015, -8.506, -4.01], [-4.01, -1.418, -4.01], [-6.015, -2.835, -4.01], [-8.019, -7.088, -4.01], [-10.024, -2.835, -4.01], [-8.019, 4.253, -4.01], [-2.005, -2.835, -4.01], [-4.01, -7.088, -4.01], [-6.015, 2.835, -4.01], [-8.019, -1.418, -4.01], [-4.01, -5.671, -2.005], [-2.005, 1.418, -2.005], [-4.01, 0.0, -2.005], [-6.015, -4.253, -2.005], [-8.019, 0.0, -2.005], [-10.024, -4.253, -2.005], [0.0, 0.0, -2.005], [-2.005, -4.253, -2.005], [-8.019, -5.671, -2.005], [-6.015, 1.418, -2.005], [-2.005, -2.835, 0.0], [-4.01, -7.088, 0.0], [-6.015, -8.506, 0.0], [-4.01, -1.418, 0.0], [-6.015, 2.835, 0.0], [-8.019, -1.418, 0.0], [-10.024, -2.835, 0.0], [-8.019, 4.253, 0.0], [-6.015, -2.835, 0.0], [-8.019, -7.088, 0.0], [0.0, 0.0, 2.005], [-2.005, -4.253, 2.005], [-4.01, -5.671, 2.005], [-6.015, -9.924, 2.005], [-8.019, -5.671, 2.005], [-6.015, 1.418, 2.005], [-8.019, 0.0, 2.005], [-10.024, -4.253, 2.005], [-4.01, 0.0, 2.005], [-6.015, -4.253, 2.005], [-10.024, -2.835, 4.01], [-8.019, 4.253, 4.01], [-2.005, -2.835, 4.01], [-4.01, -7.088, 4.01], [-6.015, -2.835, 4.01], [-8.019, -7.088, 4.01], [-6.015, 2.835, 4.01], [-8.019, -1.418, 4.01], [-6.015, -8.506, 4.01], [-4.01, -1.418, 4.01], [-8.019, 0.0, 6.015], [-10.024, -4.253, 6.015], [0.0, 0.0, 6.015], [-2.005, -4.253, 6.015], [-4.01, 0.0, 6.015], [-6.015, -4.253, 6.015], [-8.019, -5.671, 6.015], [-6.015, 1.418, 6.015], [-4.01, -5.671, 6.015], [-2.005, 1.418, 6.015], [-4.001, -7.119, 8.019], [-8.043, 4.25, 7.992], [-4.029, -1.403, 8.006], [-7.997, -7.075, 8.021], [-7.975, -1.412, 8.063], [-6.008, 2.908, 7.964], [-2.026, -2.789, 7.961], [-6.013, -2.825, 7.983], [-10.001, -2.818, 8.036], [-5.996, -8.516, 8.046], [-3.968, 0.191, 9.855], [-0.058, 0.105, 9.892], [-1.964, -4.409, 9.763], [-8.051, -5.621, 10.021], [-3.981, -5.774, 10.091], [-5.966, -4.331, 9.907], [-7.97, -0.078, 10.161], [-10.075, -4.23, 10.054], [-5.945, 1.654, 10.092], [-2.008, 1.552, 10.152], [-3.248, -1.091, 11.926], [-7.36, 4.577, 12.02], [-4.255, -7.701, 12.088], [-7.862, -7.134, 12.06], [-5.405, -3.574, 12.13], [-1.866, -4.223, 12.14], [-8.838, -2.847, 12.216], [-6.42, 0.514, 12.248], [-5.818, 2.842, 12.331], [-6.259, -8.902, 12.326], [-10.92, -4.062, 12.415], [-8.448, -0.591, 12.558], [-7.508, -4.801, 12.7], [-3.908, -5.51, 12.678], [-1.355, -1.932, 12.791], [-5.141, -1.349, 12.94], [-1.076, 0.525, 13.372], [-9.552, -6.067, 13.404], [-5.988, -6.673, 13.462], [-4.351, 1.027, 13.407], [-3.48, -3.121, 13.513], [-10.455, -1.741, 13.529], [-7.967, 1.822, 13.527], [-7.04, -2.504, 13.634], [-4.517, -8.624, 14.267], [-8.027, -7.989, 14.252], [-3.022, -0.848, 14.326], [-2.022, -5.135, 14.33], [-7.517, 4.068, 14.33], [-9.104, -3.754, 14.35], [-5.536, -4.447, 14.344], [-6.606, -0.182, 14.437], [-11.139, -4.911, 15.027], [-6.046, 2.176, 14.997], [-7.618, -5.624, 15.047], [-2.557, 1.493, 15.048], [-4.082, -6.318, 15.078], [-8.618, -1.365, 15.122], [-1.585, -2.789, 15.111], [-5.104, -2.098, 15.187], [-4.632, 0.293, 15.855], [-9.636, -6.82, 15.871], [-6.144, -7.52, 15.874], [-3.63, -3.992, 15.917], [-10.66, -2.575, 15.915], [-7.156, -3.3, 15.956], [-8.158, 0.99, 15.92], [-1.122, -0.453, 15.949], [-5.692, -5.196, 16.698], [-9.218, -4.493, 16.7], [-4.174, 2.62, 16.653], [-4.689, -9.429, 16.666], [-7.676, 3.317, 16.674], [-6.692, -0.944, 16.735], [-3.19, -1.637, 16.684], [-10.207, -0.229, 16.698], [-5.238, -2.859, 17.528], [-8.75, -2.142, 17.509], [-7.741, -6.379, 17.478], [-4.24, -7.09, 17.489], [-11.245, -5.672, 17.476], [-6.226, 1.425, 17.463], [-2.732, 0.716, 17.471], [-1.731, -3.54, 17.499], [-7.302, -4.069, 18.317], [-10.811, -3.348, 18.294], [-5.78, 3.754, 18.268], [-6.292, -8.3, 18.27], [-1.272, -1.214, 18.278], [-8.296, 0.199, 18.287], [-4.78, -0.505, 18.269], [-3.786, -4.767, 18.299], [-6.839, -1.707, 19.088], [-10.351, -0.995, 19.08], [-9.349, -5.249, 19.092], [-5.841, -5.957, 19.086], [-4.84, -10.207, 19.071], [-7.832, 2.556, 19.066], [-4.331, 1.849, 19.062], [-3.329, -2.405, 19.079], [-8.901, -2.907, 19.893], [-4.393, -7.865, 19.879], [-7.385, 4.896, 19.885], [-7.889, -7.156, 19.883], [-2.883, -0.063, 19.873], [-1.875, -4.32, 19.877], [-6.379, 0.644, 19.86], [-5.388, -3.62, 19.899], [-7.448, -4.82, 20.718], [-10.958, -4.11, 20.699], [-5.93, 2.986, 20.682], [-6.442, -9.071, 20.69], [-1.417, -1.977, 20.682], [-8.44, -0.559, 20.678], [-4.933, -1.269, 20.683], [-3.937, -5.524, 20.702], [-6.992, -2.463, 21.482], [-10.508, -1.754, 21.476], [-9.492, -6.018, 21.497], [-5.992, -6.718, 21.494], [-0.974, 0.367, 21.482], [-7.976, 1.791, 21.469], [-4.48, 1.081, 21.475], [-3.478, -3.168, 21.478], [-9.066, -3.684, 22.281], [-4.546, -8.638, 22.273], [-7.523, 4.115, 22.287], [-8.032, -7.928, 22.286], [-3.031, -0.844, 22.273], [-2.019, -5.087, 22.245], [-6.529, -0.13, 22.26], [-5.548, -4.39, 22.28]]}}, {"contact_face": "(101)", "contact_strains_percent": [0.1, 0.0], "area_angstrom2": 113.7, "formula": "As65Ga66Mo24Ni118", "electron_barrier_eV": 0.63, "hole_barrier_eV": 0.59, "interface_energy_J_per_m2": 1.03, "k_mesh": [6, 2, 1], "largest_force_eV_per_angstrom": 0.058, "relaxation_settled": true, "thickest_mixed_layer_angstrom": 1.5, "contact_atoms": 142, "contact_atoms_over_3.6_angstrom_from_the_semiconductors": 81, "structure_from_the_learned_potential": {"lattice_angstrom": [[0.0, 5.671, 0.0], [-20.049, 0.0, 0.0], [4.623, -2.211, 39.752]], "species": ["Ni", "Ni", "Ni", "Ni", "Ni", "Ni", "Mo", "Mo", "Mo", "Mo", "Mo", "Mo", "Ni", "Ni", "Ni", "Ni", "Ni", "Ni", "Ni", "Ni", "Ni", "Ni", "Ni", "Ni", "Ni", "Ni", "Ni", "Ni", "Ni", "Ni", "Ni", "Ni", "Ni", "Ni", "Ni", "Ni", "Ga", "Ga", "Ga", "As", "Ga", "Ga", "Ga", "As", "As", "As", "As", "As", "As", "Ga", "As", "As", "As", "Ga", "Ga", "Ga", "Ga", "Ga", "Ga", "Ga", "Ga", "Ga", "As", "As", "As", "As", "As", "Ga", "As", "Ga", "As", "Ga", "As", "Ga", "As", "Ga", "As", "Ga", "As", "Ga", "As", "Ga", "As", "Ga", "As", "Ga", "As", "Ga", "As", "Ga", "As", "Ga", "As", "Ga", "As", "Ga", "As", "Ga", "As", "Ga", "As", "Ga", "As", "Ga", "As", "Ga", "As", "Ga", "As", "Ga", "As", "Ga", "As", "Ga", "As", "Ga", "As", "Ga", "As", "Ga", "As", "Ga", "As", "Ga", "As", "Ga", "As", "Ga", "As", "Ga", "As", "Ga", "As", "Ga", "As", "Ga", "As", "As", "As", "As", "As", "As", "Ga", "Ga", "Ga", "Ga", "Ga", "Ga", "Ga", "Ga", "Ga", "Ga", "As", "As", "As", "As", "As", "As", "As", "As", "As", "As", "Ga", "Ga", "Ga", "Ni", "Ni", "Ni", "Ni", "Ni", "Ni", "Ni", "Ni", "Ni", "Ni", "Ni", "Ni", "Ga", "Ni", "Ga", "Ni", "Ni", "Ni", "Ni", "Ni", "Ni", "Ni", "Ni", "Ni", "Mo", "Mo", "Mo", "Mo", "Mo", "Mo", "Ni", "Ni", "Ni", "Ni", "Ni", "Ni", "Ni", "Ni", "Ni", "Ni", "Ni", "Ni", "Ni", "Ni", "Ni", "Ni", "Ni", "Ni", "Ni", "Ni", "Ni", "Ni", "Ni", "Ni", "Mo", "Mo", "Mo", "Mo", "Mo", "Mo", "Ni", "Ni", "Ni", "Ni", "Ni", "Ni", "Ni", "Ni", "Ni", "Ni", "Ni", "Ni", "Ni", "Ni", "Ni", "Ni", "Ni", "Ni", "Ni", "Ni", "Ni", "Ni", "Ni", "Ni", "Mo", "Mo", "Mo", "Mo", "Mo", "Mo", "Ni", "Ni", "Ni", "Ni", "Ni", "Ni", "Ni", "Ni", "Ni", "Ni", "Ni", "Ni", "Ni", "Ni", "Ni", "Ni", "Ni", "Ni"], "cartesian_positions_angstrom": [[-0.845, 3.496, -16.257], [-10.871, 0.657, -16.256], [-17.531, 0.681, -16.249], [-4.184, 0.668, -16.219], [-14.208, 3.523, -16.222], [-7.538, 3.491, -16.181], [-18.492, 4.077, -15.695], [-11.814, 4.088, -15.644], [-1.806, 1.229, -15.626], [-8.493, 1.201, -15.608], [-15.152, 1.25, -15.603], [-5.135, 4.064, -15.588], [-19.409, 1.822, -15.169], [-12.789, 1.846, -15.09], [-2.767, 4.61, -15.07], [-16.112, 4.658, -15.053], [-6.079, 1.83, -15.027], [-9.468, 4.608, -15.037], [-10.404, 2.3, -14.527], [-0.348, 5.162, -14.501], [-17.067, 2.372, -14.463], [-3.706, 2.324, -14.416], [-13.755, 5.196, -14.424], [-7.081, 5.179, -14.37], [-1.32, 2.967, -13.87], [-4.704, 5.842, -13.846], [-18.049, 5.798, -13.849], [-11.454, 5.887, -13.863], [-14.752, 3.034, -13.796], [-8.095, 2.871, -13.753], [-12.285, 3.477, -13.286], [-15.669, 0.664, -13.199], [-18.934, 3.52, -13.22], [-9.06, 0.493, -13.13], [-2.291, 0.458, -13.166], [-5.64, 3.538, -13.107], [-20.012, 1.323, -12.965], [-13.381, 1.347, -12.792], [-6.596, 1.322, -12.746], [-16.591, 4.258, -12.695], [-10.028, 2.503, -12.207], [-2.908, 2.525, -12.141], [-17.518, 1.838, -12.162], [-7.698, 4.468, -12.165], [-0.66, 4.586, -12.181], [-3.946, 4.749, -12.014], [-10.945, 4.798, -11.977], [-13.966, 1.326, -10.271], [-6.034, 1.55, -10.167], [-15.982, 5.526, -10.209], [-2.13, 1.558, -9.962], [-9.953, 1.509, -9.944], [-18.012, 1.266, -9.886], [-0.139, 5.75, -9.979], [-7.949, 5.746, -9.942], [-11.927, 5.709, -9.894], [-4.109, 5.796, -9.81], [-14.016, 2.738, -8.119], [-6.057, 2.838, -8.035], [-18.015, 2.854, -8.008], [-9.997, 2.894, -7.959], [-2.031, 2.898, -7.952], [-15.984, 4.205, -8.108], [-0.009, 4.258, -8.032], [-12.032, 4.209, -8.002], [-8.011, 4.277, -8.003], [-4.059, 4.245, -7.968], [-12.029, 0.0, -6.015], [-14.034, 1.418, -6.015], [-8.019, 0.0, -6.015], [-10.024, 1.418, -6.015], [-4.01, 0.0, -6.015], [-6.015, 1.418, -6.015], [0.0, 0.0, -6.015], [-2.005, 1.418, -6.015], [-16.039, 0.0, -6.015], [-18.044, 1.418, -6.015], [-10.024, 2.835, -4.01], [-12.029, 4.253, -4.01], [-6.015, 2.835, -4.01], [-8.019, 4.253, -4.01], [-2.005, 2.835, -4.01], [-4.01, 4.253, -4.01], [-18.044, 2.835, -4.01], [0.0, 4.253, -4.01], [-14.034, 2.835, -4.01], [-16.039, 4.253, -4.01], [-8.019, 0.0, -2.005], [-10.024, 1.418, -2.005], [-4.01, 0.0, -2.005], [-6.015, 1.418, -2.005], [0.0, 0.0, -2.005], [-2.005, 1.418, -2.005], [-16.039, 0.0, -2.005], [-18.044, 1.418, -2.005], [-12.029, 0.0, -2.005], [-14.034, 1.418, -2.005], [-6.015, 2.835, 0.0], [-8.019, 4.253, 0.0], [-2.005, 2.835, 0.0], [-4.01, 4.253, 0.0], [-18.044, 2.835, 0.0], [0.0, 4.253, 0.0], [-14.034, 2.835, 0.0], [-16.039, 4.253, 0.0], [-10.024, 2.835, 0.0], [-12.029, 4.253, 0.0], [-4.01, 0.0, 2.005], [-6.015, 1.418, 2.005], [0.0, 0.0, 2.005], [-2.005, 1.418, 2.005], [-16.039, 0.0, 2.005], [-18.044, 1.418, 2.005], [-12.029, 0.0, 2.005], [-14.034, 1.418, 2.005], [-8.019, 0.0, 2.005], [-10.024, 1.418, 2.005], [-2.005, 2.835, 4.01], [-4.01, 4.253, 4.01], [-18.044, 2.835, 4.01], [0.0, 4.253, 4.01], [-14.034, 2.835, 4.01], [-16.039, 4.253, 4.01], [-10.024, 2.835, 4.01], [-12.029, 4.253, 4.01], [-6.015, 2.835, 4.01], [-8.019, 4.253, 4.01], [0.0, 0.0, 6.015], [-2.005, 1.418, 6.015], [-16.039, 0.0, 6.015], [-18.044, 1.418, 6.015], [-12.029, 0.0, 6.015], [-14.034, 1.418, 6.015], [-8.019, 0.0, 6.015], [-10.024, 1.418, 6.015], [-4.01, 0.0, 6.015], [-6.015, 1.418, 6.015], [-20.043, 4.148, 7.889], [-7.997, 4.23, 7.968], [-16.082, 4.245, 8.024], [-4.013, 4.251, 8.029], [-12.002, 4.249, 8.072], [-2.033, 2.837, 8.011], [-14.047, 2.858, 8.044], [-5.989, 2.821, 8.052], [-18.039, 2.768, 8.062], [-10.002, 2.807, 8.07], [-0.028, 5.673, 9.703], [-7.953, 5.809, 9.804], [-16.214, 5.73, 9.984], [-4.044, 5.693, 9.988], [-11.914, 5.732, 10.038], [-14.062, 1.343, 10.038], [-2.01, 1.382, 10.015], [-18.214, 1.494, 10.17], [-5.918, 1.556, 10.177], [-9.94, 1.567, 10.241], [-17.047, 3.986, 11.641], [-7.42, 4.148, 11.709], [-0.134, 4.35, 11.818], [-11.46, 4.476, 12.21], [-4.392, 4.672, 12.287], [-1.241, 1.885, 12.296], [-7.991, 1.724, 12.378], [-14.542, 1.902, 12.362], [-18.798, 2.541, 12.374], [-5.71, 2.558, 12.427], [-2.168, 5.266, 12.747], [-9.098, 5.279, 12.771], [-12.265, 2.413, 12.828], [-15.608, 5.294, 12.816], [-9.872, 3.003, 13.258], [-6.49, 5.752, 13.251], [-3.203, 2.963, 13.32], [-13.165, 5.788, 13.391], [-16.425, 2.908, 13.427], [-19.884, 5.943, 13.428], [-17.536, 0.787, 13.698], [-4.181, 0.775, 13.857], [-10.827, 0.834, 13.898], [-0.791, 3.601, 13.938], [-7.545, 3.572, 13.983], [-14.156, 3.631, 14.01], [-18.442, 4.136, 14.451], [-5.151, 4.088, 14.508], [-11.796, 4.123, 14.595], [-1.832, 1.316, 14.565], [-15.142, 1.244, 14.619], [-8.501, 1.271, 14.613], [-6.073, 1.84, 15.083], [-2.752, 4.7, 15.119], [-19.476, 1.928, 15.187], [-12.84, 1.896, 15.219], [-16.082, 4.66, 15.227], [-9.386, 4.631, 15.23], [-17.09, 2.421, 15.74], [-3.72, 2.418, 15.705], [-7.03, 5.266, 15.725], [-10.399, 2.43, 15.76], [-0.366, 5.282, 15.741], [-13.709, 5.269, 15.788], [-11.347, 5.823, 16.34], [-14.719, 2.983, 16.384], [-18.047, 5.821, 16.296], [-1.344, 3.001, 16.329], [-4.671, 5.814, 16.302], [-8.004, 2.96, 16.349], [-15.68, 0.738, 16.971], [-19.004, 3.601, 16.929], [-2.306, 0.738, 16.926], [-5.635, 3.564, 16.894], [-8.981, 0.724, 16.964], [-12.317, 3.582, 16.958], [-13.295, 1.295, 17.576], [-16.654, 4.13, 17.57], [-19.986, 1.301, 17.54], [-3.274, 4.128, 17.522], [-6.596, 1.287, 17.513], [-9.952, 4.122, 17.57], [-10.905, 1.857, 18.153], [-14.257, 4.703, 18.166], [-17.608, 1.857, 18.149], [-0.902, 4.702, 18.148], [-4.224, 1.858, 18.118], [-7.556, 4.694, 18.136], [-11.859, 5.266, 18.736], [-15.218, 2.43, 18.751], [-18.562, 5.268, 18.729], [-1.848, 2.427, 18.734], [-5.176, 5.255, 18.706], [-8.517, 2.422, 18.737], [-9.495, 5.817, 19.347], [-12.838, 2.991, 19.335], [-16.197, 5.821, 19.347], [-19.537, 2.987, 19.335], [-2.822, 5.818, 19.336], [-6.15, 2.978, 19.308], [-13.807, 0.743, 19.933], [-17.166, 3.572, 19.946], [-0.454, 0.738, 19.946], [-3.781, 3.566, 19.932], [-7.117, 0.736, 19.919], [-10.461, 3.57, 19.947], [-11.434, 1.3, 20.538], [-14.785, 4.132, 20.533], [-18.136, 1.294, 20.542], [-1.424, 4.123, 20.554], [-4.752, 1.29, 20.521], [-8.089, 4.128, 20.528], [-9.052, 1.861, 21.133], [-12.384, 4.702, 21.119], [-15.748, 1.863, 21.12], [-19.094, 4.695, 21.13], [-2.379, 1.855, 21.149], [-5.705, 4.694, 21.102], [-10.005, 5.264, 21.733], [-13.345, 2.436, 21.706], [-16.706, 5.258, 21.728], [-20.048, 2.42, 21.747], [-3.328, 5.251, 21.742], [-6.666, 2.423, 21.705], [-7.639, 5.824, 22.315], [-10.984, 2.994, 22.342], [-14.318, 5.83, 22.281], [-17.683, 2.983, 22.336], [-0.975, 5.818, 22.352], [-4.307, 2.974, 22.338], [-11.938, 0.743, 22.911], [-15.297, 3.572, 22.901], [-18.648, 0.722, 22.932], [-1.932, 3.561, 22.972], [-5.264, 0.724, 22.902], [-8.61, 3.579, 22.918]]}, "structure_relaxed_in_r2scan": {"lattice_angstrom": [[0.0, 5.671, 0.0], [-20.049, 0.0, 0.0], [4.638, -2.206, 39.745]], "species": ["Ni", "Ni", "Ni", "Ni", "Ni", "Ni", "Mo", "Mo", "Mo", "Mo", "Mo", "Mo", "Ni", "Ni", "Ni", "Ni", "Ni", "Ni", "Ni", "Ni", "Ni", "Ni", "Ni", "Ni", "Ni", "Ni", "Ni", "Ni", "Ni", "Ni", "Ni", "Ni", "Ni", "Ni", "Ni", "Ni", "Ga", "Ga", "Ga", "As", "Ga", "Ga", "Ga", "As", "As", "As", "As", "As", "As", "Ga", "As", "As", "As", "Ga", "Ga", "Ga", "Ga", "Ga", "Ga", "Ga", "Ga", "Ga", "As", "As", "As", "As", "As", "Ga", "As", "Ga", "As", "Ga", "As", "Ga", "As", "Ga", "As", "Ga", "As", "Ga", "As", "Ga", "As", "Ga", "As", "Ga", "As", "Ga", "As", "Ga", "As", "Ga", "As", "Ga", "As", "Ga", "As", "Ga", "As", "Ga", "As", "Ga", "As", "Ga", "As", "Ga", "As", "Ga", "As", "Ga", "As", "Ga", "As", "Ga", "As", "Ga", "As", "Ga", "As", "Ga", "As", "Ga", "As", "Ga", "As", "Ga", "As", "Ga", "As", "Ga", "As", "Ga", "As", "Ga", "As", "Ga", "As", "As", "As", "As", "As", "As", "Ga", "Ga", "Ga", "Ga", "Ga", "Ga", "Ga", "Ga", "Ga", "Ga", "As", "As", "As", "As", "As", "As", "As", "As", "As", "As", "Ga", "Ga", "Ga", "Ni", "Ni", "Ni", "Ni", "Ni", "Ni", "Ni", "Ni", "Ni", "Ni", "Ni", "Ni", "Ga", "Ni", "Ga", "Ni", "Ni", "Ni", "Ni", "Ni", "Ni", "Ni", "Ni", "Ni", "Mo", "Mo", "Mo", "Mo", "Mo", "Mo", "Ni", "Ni", "Ni", "Ni", "Ni", "Ni", "Ni", "Ni", "Ni", "Ni", "Ni", "Ni", "Ni", "Ni", "Ni", "Ni", "Ni", "Ni", "Ni", "Ni", "Ni", "Ni", "Ni", "Ni", "Mo", "Mo", "Mo", "Mo", "Mo", "Mo", "Ni", "Ni", "Ni", "Ni", "Ni", "Ni", "Ni", "Ni", "Ni", "Ni", "Ni", "Ni", "Ni", "Ni", "Ni", "Ni", "Ni", "Ni", "Ni", "Ni", "Ni", "Ni", "Ni", "Ni", "Mo", "Mo", "Mo", "Mo", "Mo", "Mo", "Ni", "Ni", "Ni", "Ni", "Ni", "Ni", "Ni", "Ni", "Ni", "Ni", "Ni", "Ni", "Ni", "Ni", "Ni", "Ni", "Ni", "Ni"], "cartesian_positions_angstrom": [[-0.859, 3.494, -16.262], [-10.9, 0.666, -16.244], [-17.547, 0.683, -16.248], [-4.209, 0.676, -16.205], [-14.222, 3.53, -16.21], [-7.545, 3.493, -16.174], [-18.51, 4.063, -15.688], [-11.822, 4.088, -15.638], [-1.815, 1.224, -15.627], [-8.506, 1.205, -15.596], [-15.174, 1.253, -15.605], [-5.143, 4.057, -15.572], [-19.414, 1.811, -15.175], [-12.799, 1.837, -15.092], [-2.767, 4.601, -15.064], [-16.128, 4.663, -15.057], [-6.078, 1.819, -15.025], [-9.481, 4.604, -15.043], [-10.418, 2.306, -14.5], [-0.36, 5.157, -14.504], [-17.069, 2.379, -14.462], [-3.685, 2.325, -14.386], [-13.759, 5.202, -14.425], [-7.094, 5.185, -14.354], [-1.279, 2.942, -13.903], [-4.715, 5.844, -13.835], [-18.061, 5.8, -13.858], [-11.468, 5.891, -13.857], [-14.763, 3.049, -13.792], [-8.09, 2.859, -13.766], [-12.31, 3.504, -13.279], [-15.676, 0.673, -13.195], [-18.924, 3.527, -13.193], [-9.082, 0.51, -13.127], [-2.315, 0.487, -13.163], [-5.658, 3.552, -13.13], [-20.01, 1.299, -12.965], [-13.411, 1.353, -12.789], [-6.6, 1.332, -12.738], [-16.616, 4.266, -12.7], [-9.976, 2.528, -12.177], [-2.766, 2.58, -12.093], [-17.508, 1.833, -12.174], [-7.743, 4.472, -12.173], [-0.708, 4.602, -12.206], [-3.925, 4.717, -12.025], [-10.896, 4.798, -11.981], [-13.947, 1.316, -10.25], [-6.055, 1.554, -10.153], [-15.968, 5.535, -10.176], [-2.136, 1.521, -9.922], [-9.958, 1.504, -9.926], [-17.993, 1.268, -9.886], [-0.125, 5.754, -10.017], [-7.961, 5.74, -9.95], [-11.913, 5.689, -9.906], [-4.134, 5.785, -9.843], [-14.001, 2.73, -8.117], [-6.052, 2.841, -8.03], [-18.016, 2.855, -8.011], [-9.997, 2.889, -7.957], [-2.028, 2.908, -7.958], [-15.975, 4.194, -8.088], [-0.001, 4.267, -8.042], [-12.029, 4.209, -7.992], [-8.013, 4.275, -7.998], [-4.059, 4.254, -7.972], [-12.029, 0.0, -6.015], [-14.034, 1.418, -6.015], [-8.019, 0.0, -6.015], [-10.024, 1.418, -6.015], [-4.01, 0.0, -6.015], [-6.015, 1.418, -6.015], [0.0, 0.0, -6.015], [-2.005, 1.418, -6.015], [-16.039, 0.0, -6.015], [-18.044, 1.418, -6.015], [-10.024, 2.835, -4.01], [-12.029, 4.253, -4.01], [-6.015, 2.835, -4.01], [-8.019, 4.253, -4.01], [-2.005, 2.835, -4.01], [-4.01, 4.253, -4.01], [-18.044, 2.835, -4.01], [0.0, 4.253, -4.01], [-14.034, 2.835, -4.01], [-16.039, 4.253, -4.01], [-8.019, 0.0, -2.005], [-10.024, 1.418, -2.005], [-4.01, 0.0, -2.005], [-6.015, 1.418, -2.005], [0.0, 0.0, -2.005], [-2.005, 1.418, -2.005], [-16.039, 0.0, -2.005], [-18.044, 1.418, -2.005], [-12.029, 0.0, -2.005], [-14.034, 1.418, -2.005], [-6.015, 2.835, 0.0], [-8.019, 4.253, 0.0], [-2.005, 2.835, 0.0], [-4.01, 4.253, 0.0], [-18.044, 2.835, 0.0], [0.0, 4.253, 0.0], [-14.034, 2.835, 0.0], [-16.039, 4.253, 0.0], [-10.024, 2.835, 0.0], [-12.029, 4.253, 0.0], [-4.01, 0.0, 2.005], [-6.015, 1.418, 2.005], [0.0, 0.0, 2.005], [-2.005, 1.418, 2.005], [-16.039, 0.0, 2.005], [-18.044, 1.418, 2.005], [-12.029, 0.0, 2.005], [-14.034, 1.418, 2.005], [-8.019, 0.0, 2.005], [-10.024, 1.418, 2.005], [-2.005, 2.835, 4.01], [-4.01, 4.253, 4.01], [-18.044, 2.835, 4.01], [0.0, 4.253, 4.01], [-14.034, 2.835, 4.01], [-16.039, 4.253, 4.01], [-10.024, 2.835, 4.01], [-12.029, 4.253, 4.01], [-6.015, 2.835, 4.01], [-8.019, 4.253, 4.01], [0.0, 0.0, 6.015], [-2.005, 1.418, 6.015], [-16.039, 0.0, 6.015], [-18.044, 1.418, 6.015], [-12.029, 0.0, 6.015], [-14.034, 1.418, 6.015], [-8.019, 0.0, 6.015], [-10.024, 1.418, 6.015], [-4.01, 0.0, 6.015], [-6.015, 1.418, 6.015], [-20.036, 4.151, 7.896], [-7.99, 4.229, 7.956], [-16.075, 4.248, 8.016], [-4.005, 4.256, 8.022], [-12.001, 4.247, 8.06], [-2.028, 2.834, 8.015], [-14.045, 2.853, 8.05], [-5.98, 2.816, 8.05], [-18.032, 2.763, 8.07], [-9.995, 2.81, 8.073], [-0.027, 5.662, 9.734], [-7.932, 5.809, 9.8], [-16.189, 5.72, 10.0], [-4.05, 5.69, 10.002], [-11.903, 5.73, 10.04], [-14.054, 1.335, 10.033], [-1.999, 1.38, 10.009], [-18.195, 1.484, 10.169], [-5.914, 1.562, 10.163], [-9.93, 1.563, 10.229], [-17.013, 3.939, 11.601], [-7.454, 4.162, 11.719], [-0.082, 4.356, 11.858], [-11.441, 4.498, 12.223], [-4.396, 4.7, 12.308], [-1.246, 1.903, 12.299], [-7.959, 1.728, 12.395], [-14.519, 1.903, 12.371], [-18.792, 2.517, 12.365], [-5.696, 2.576, 12.435], [-2.162, 5.262, 12.748], [-9.147, 5.296, 12.77], [-12.268, 2.443, 12.847], [-15.641, 5.288, 12.801], [-9.855, 2.998, 13.242], [-6.499, 5.731, 13.253], [-3.219, 2.962, 13.328], [-13.183, 5.775, 13.396], [-16.424, 2.899, 13.42], [-19.92, 5.949, 13.453], [-17.563, 0.776, 13.705], [-4.193, 0.778, 13.886], [-10.85, 0.851, 13.902], [-0.81, 3.601, 13.952], [-7.555, 3.577, 13.993], [-14.174, 3.632, 14.023], [-18.459, 4.14, 14.426], [-5.16, 4.094, 14.526], [-11.795, 4.122, 14.585], [-1.845, 1.328, 14.57], [-15.152, 1.24, 14.622], [-8.51, 1.28, 14.626], [-6.084, 1.841, 15.084], [-2.752, 4.708, 15.12], [-19.486, 1.945, 15.191], [-12.844, 1.895, 15.223], [-16.094, 4.666, 15.207], [-9.398, 4.65, 15.22], [-17.097, 2.42, 15.728], [-3.728, 2.424, 15.72], [-7.039, 5.271, 15.732], [-10.402, 2.438, 15.757], [-0.37, 5.282, 15.75], [-13.712, 5.26, 15.787], [-11.353, 5.834, 16.337], [-14.728, 2.994, 16.378], [-18.057, 5.834, 16.283], [-1.353, 3.012, 16.337], [-4.675, 5.83, 16.305], [-8.009, 2.984, 16.346], [-15.69, 0.723, 16.957], [-19.004, 3.598, 16.924], [-2.309, 0.729, 16.927], [-5.638, 3.558, 16.897], [-8.981, 0.714, 16.962], [-12.32, 3.58, 16.95], [-13.3, 1.302, 17.57], [-16.66, 4.134, 17.561], [-19.981, 1.316, 17.54], [-3.275, 4.136, 17.528], [-6.597, 1.296, 17.506], [-9.956, 4.128, 17.568], [-10.905, 1.861, 18.155], [-14.265, 4.706, 18.169], [-17.606, 1.859, 18.146], [-0.905, 4.708, 18.158], [-4.224, 1.863, 18.126], [-7.558, 4.697, 18.144], [-11.867, 5.263, 18.735], [-15.223, 2.426, 18.747], [-18.57, 5.266, 18.729], [-1.855, 2.425, 18.739], [-5.182, 5.255, 18.71], [-8.519, 2.419, 18.739], [-9.497, 5.826, 19.348], [-12.841, 3.001, 19.336], [-16.201, 5.828, 19.346], [-19.538, 3.0, 19.339], [-2.824, 5.829, 19.341], [-6.151, 2.987, 19.312], [-13.806, 0.737, 19.926], [-17.165, 3.565, 19.946], [-0.452, 0.734, 19.944], [-3.781, 3.561, 19.937], [-7.112, 0.73, 19.917], [-10.454, 3.568, 19.945], [-11.43, 1.307, 20.537], [-14.783, 4.135, 20.532], [-18.14, 1.3, 20.539], [-1.421, 4.129, 20.558], [-4.752, 1.296, 20.526], [-8.082, 4.135, 20.529], [-9.053, 1.863, 21.13], [-12.382, 4.703, 21.116], [-15.751, 1.862, 21.113], [-19.094, 4.693, 21.131], [-2.383, 1.856, 21.153], [-5.701, 4.692, 21.11], [-10.003, 5.262, 21.738], [-13.348, 2.431, 21.707], [-16.709, 5.252, 21.73], [-20.055, 2.416, 21.752], [-3.324, 5.242, 21.755], [-6.67, 2.419, 21.708], [-7.64, 5.837, 22.318], [-10.983, 3.004, 22.339], [-14.316, 5.836, 22.277], [-17.694, 2.979, 22.335], [-0.97, 5.828, 22.358], [-4.316, 2.972, 22.343], [-11.933, 0.74, 22.906], [-15.295, 3.556, 22.896], [-18.644, 0.712, 22.932], [-1.928, 3.55, 22.979], [-5.259, 0.714, 22.901], [-8.606, 3.573, 22.912]]}}], "notes_on_the_results": {"notes": ["in 1 of its 2 cells the two crystals have mixed, so the interface isn't abrupt: the barrier there is that of the mixed layer found, and not of the contact's own crystal and face, and the interface energy includes the heat of that reaction, as far as this thin cell and short search let it go", "the search could add or remove atoms at the chemical potentials given, as if from a reservoir, and the interface energy includes what that gained; had the two crystals been their only source, with pure elements left over, the same cells would give 0.99 J/m², or less if those elements reacted in turn", "the calculated gap is 0.2 to 0.4 eV narrower than the measured one"]}, "run_times": ["structure search with the learned potential PET-MAD, 8 runs (167 to 273 atoms): 691 to 2,253 s each on 16 vCPUs (AMD EPYC, Intel Xeon).", "r²SCAN relaxation in our DFT code, 2 runs (273 atoms): 408 to 534 s each on 60 vCPUs (AMD EPYC, Intel Xeon).", "r²SCAN single point in our DFT code (273 atoms): 3,294 s on 60 vCPUs (Intel Xeon).", "r²SCAN single point in our DFT code (273 atoms): 1,448 s on 60 vCPUs (AMD EPYC)."]}